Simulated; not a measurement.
{"formula": "Ca2CrTaO6", "space_group": "I4/m", "property": "orbital make-up of the electronic states", "method": {"name": "r²SCAN+U (U = 1 eV on Cr), with Löwdin's projections of the states", "program": "our DFT code", "known_error": "In our tests on eleven compounds of Cr to Ni, VASP's U, which acts on other orbitals than our DFT code's, gave the d states 1 to 9 points more of the valence edge, in one made the lowest empty state another band's, and moved the d states' centre up by up to 0.4 eV and the anion's p down by up to 0.6 in the five where those were compared, while another choice of orbitals often changes a share by 10 to 60% of itself."}, "notes": ["Our DFT code projects the states on free atoms' orbitals, made orthogonal by Löwdin's method, and our own script averages over energy, so counts and shares are approximate.", "A shell's centre is the mean energy of the middle 80% of its filled states, over all its element's atoms, and its marks are the means around their 10% and 90% points. Its count includes its share of the bonds, so a formally empty shell has one too.", "What a shell has below the lowest energy that is counted, as in the 2s bands of N, O and F, is left out, so its count can be short.", "Energies are from the valence-band top, and states are counted down to −12 eV. A shell may have gaps between its marks, so its centre is a mean and needn't be a level. Weight in a distant band can pull a mark far out, and the centre too.", "The U lowers the filled states of the shell that it acts on and raises the empty ones, so these figures depend on its size.", "The shares of the highest filled and the lowest empty state are means over any states that are degenerate with them. Those within 0.3 eV can differ, since a flatter band nearby can outweigh that state.", "The rest of the states lies in shells that aren't named, such as most elements' outer s, or in no orbital, as between the atoms. Most metals' empty p shells aren't projected on, so their neighbours' counts and shares take in part of that weight.", "The empty d shell of Ca is projected on for the shares, and not for the counts.", "The d shell of Ca is wide enough to take in part of the neighbours' states, so its weight in the filled states can be too high.", "These states are calculated without spin–orbit coupling, which would split Ta 5d.", "The remaining notes are on the crystal's structure and ground state.", "In our tests on oxides, the gap in r²SCAN with a U missed measured ones by 0.5 eV on average, and was about as often too wide as too narrow.", "r²SCAN+U can choose the wrong magnetic order, or give one to a crystal that really has none."], "caution": "The crystal's structure or ground state is in some doubt; see the notes after the results.", "values": {"filled_shells": {"Cr 3d": {"electrons_per_atom": 4.1, "centre_eV": -2.4, "lower_mark_eV": -5.4, "upper_mark_eV": -0.3}, "Ta 5d": {"electrons_per_atom": 2.4, "centre_eV": -4.87, "lower_mark_eV": -5.8, "upper_mark_eV": -2.9}, "O 2p": {"electrons_per_atom": 5.1, "centre_eV": -3.37, "lower_mark_eV": -5.5, "upper_mark_eV": -1.5}}, "shares_within_0.3_eV_of_the_valence_band_top_percent": {"Cr 3d": 56, "O 2p": 39, "Ca 3d": 1, "the rest": 3}, "shares_within_0.3_eV_of_the_conduction_band_bottom_percent": {"Cr 3d": 48, "Ta 5d": 31, "O 2p": 9, "Ca 3d": 4, "the rest": 8}, "shares_of_the_highest_filled_state_percent": {"Cr 3d": 56, "O 2p": 39, "Ca 3d": 1, "Ta 5d": 1, "the rest": 3}, "shares_of_the_lowest_empty_state_percent": {"Cr 3d": 51, "Ta 5d": 29, "O 2p": 6, "Ca 3d": 4, "the rest": 10}}, "structure": {"cell": {"a": 5.425, "c": 7.851}, "sites": [["Ca", "4d", 0, 0.5, 0.25], ["Cr", "2a", 0, 0, 0], ["Ta", "2b", 0, 0, 0.5], ["O", "4e", 0, 0, 0.2496], ["O", "8h", 0.1885, 0.3118, 0]], "relaxed_in": "r²SCAN+U (U = 1 eV on Cr)", "starting_structure": "a calculated one from the Open Quantum Materials Database"}, "ground_state": {"method": "r²SCAN+U", "program": "our DFT code", "energy_above_hull_meV_per_atom": 27, "magnetic_order": "antiferromagnetic"}, "notes_on_the_results": {"notes": ["The remaining notes are on the crystal's structure and ground state.", "The crystal lies 27 meV per atom above another structure of this formula, one from the Materials Project in space group P2_1/c."]}, "run_times": {"this_property": ["Our DFT code, r²SCAN+U single point with density of states, 2 runs (20 atoms, 100 k-points, 700-point k-mesh for the density of states, spin-polarised): 20 to 24 s each on 16 vCPUs (AMD EPYC).", "Of these, the runs added for the analysis of the shells (methods run: r²SCAN+U) used 6.4 vCPU-minutes.", "Of these, the runs added for the analysis of the band edges (methods run: r²SCAN+U) used 5.3 vCPU-minutes.", "A calculation may also rest on runs that weren't added for it."]}}